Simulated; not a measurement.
{"formula": "Fr2AgPuBr6", "space_group": "Fm-3m", "property": "magnetic ordering temperature, exchange couplings and magnons", "method": {"name": "r²SCAN+U (U = 1 eV on Pu) fit to collinear orders' energies, with a classical Monte Carlo", "program": "The DFT code and UppASD 6.0.2", "known_error": "Our tests had too few crystals with such spins to give its error."}, "notes": ["These values belong to the calculated collinear order, which may well not be the real one, and another order would have others.", "The couplings are from the energies of collinear orders, with the relaxed crystal held. 8 runs were made, in cells of up to 40 atoms. The k-meshes have 9 to 18 points. The order's distortion, which is averaged out of the structure, is left out of these runs too. It lowers the calculated order, so the model can understate that order's stability and its ordering temperature.", "The remaining notes are on the crystal's structure and ground state.", "Nearly all the compounds of Fr from which the hull is built are copies of like elements' compounds, so a missing competing phase is likelier than usual.", "With spin–orbit coupling a gap in r²SCAN+U is usually too narrow, so it needn't be nearer the real one than the gap without.", "r²SCAN+U can choose the wrong magnetic order, or give one to a crystal that really has none."], "caution": "Some of these results are doubtful; see the notes after them.", "structure": {"cell": {"a": 11.444}, "sites": [["Fr", "8c", 0.25, 0.25, 0.25], ["Ag", "4a", 0, 0, 0], ["Pu", "4b", 0.5, 0.5, 0.5], ["Br", "24e", 0.2494, 0, 0]], "relaxed_in": "r²SCAN+U (U = 1 eV on Pu)", "starting_structure": "a guess, made by putting other elements into another crystal's structure, with its cell estimated from like compounds, by learned potentials and a fit to DFT's volumes"}, "values": {"curie_temperature_K": null}, "ground_state": {"method": "r²SCAN+U", "program": "dft", "energy_above_hull_meV_per_atom": 0, "magnetic_order": "ferromagnetic", "kind_of_order_is_decided_in_this_method": false}, "notes_on_the_results": {"notes": ["The fit is too poor for any of the figures below to be given as a value. Such a misfit comes from couplings of more than two spins, from orbitals that are filled differently in different orders, or from longer couplings than could be fitted.", "They are fitted to E = −Σ J e·e over pairs of unit vectors, so a positive J favours parallel spins. There is 1 coupling, out to 8.1 Å, which takes in those of longer bonds. The fit misses the energies by 0.08 meV per spin, where those energies span 0.18 meV per spin. The spins are Pu 5.0 μB, by the orders' net moments. Spin–orbit coupling is left out, and the functional describes the f moments of Pu badly, so what follows may be far from the truth.", "No coupling reaches 0.01 meV, so its spins are as good as free, and there are no values.", "The remaining notes are on the crystal's structure and ground state.", "The ground state's moments on plutonium are the spins alone, without the orbital moments that spin–orbit coupling brings. The real moments on plutonium, and their order, may be quite different, or they may vanish.", "The magnetic order is undecided, since the lowest states are too close to rank with confidence. The spins lie 8.1 Å or more apart and hardly couple, so they would be paramagnetic at all but the lowest temperatures.", "An order of the f orbitals shifts atoms by up to 0.02 Å, which is averaged out in the structure that is given."]}, "run_times": {"this_property": ["r²SCAN+U single point, 4 runs (20 atoms, spin-polarised): from 1.8 min (18 k-points) to 3.2 min (16 k-points) on 4 vCPUs (Intel Xeon), summing to 11 min.", "r²SCAN+U single point, 4 runs (40 atoms, 9 k-points, spin-polarised): 99 s to 2.8 min each on 16 vCPUs (Intel Xeon), summing to 8.9 min.", "Together these used 3.1 vCPU-hours."]}}